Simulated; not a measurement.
{"formula": "La2MgCoSn", "space_group": "P4/mmm", "property": "optical response and colour of a metal", "method": {"name": "r²SCAN", "program": "dft", "known_error": "In our tests on 21 metals, its reflectance near 633 nm missed the measured one by 4 percentage points in the median, but by 19 to 28 in copper, TiN and AuAl₂, and in an earlier test by 38 in VN."}, "notes": ["The spectrum is that of independent particles, without local fields or spin–orbit coupling. The free electrons' damping isn't calculated, but taken as 0.1 eV. The transitions between bands are smeared by 0.1 eV, and their lifetimes, which would smooth peaks and dips, are left out.", "A reflectance is a flat surface's at normal incidence, and the colour is that of its mirror reflection in daylight. They and ε are means over polarisations. The film is free-standing and has that mean ε, and the sunlight is AM1.5G. The sphere is far smaller than the wavelength, and a value for a range is a mean over photon energy. The dip is the lowest clear local minimum from 390 to 750 nm, and its place is only rough.", "r²SCAN misplaces the f levels of La, so the transitions from or to them are unreliable.", "The lowest plasmon is taken as the first energy at which ε₁ rises through zero with an ε₂ under 2, or under 5 if that zero is sharp. The strongest peak of energy loss can lie far higher. Over 8 eV ε₁ often grazes zero, so the plasmon can be many eV wide, and another zero could have counted. Its energy hasn't been tested against measurement.", "The remaining notes are on the crystal's structure and ground state.", "r²SCAN puts the magnetic metals Cr, Fe and Co too low in energy beside many of their compounds, so one that has been made can seem unstable, most of all where that element is among its competing phases."], "structure": {"cell": {"a": 5.15, "c": 5.029}, "sites": [["La", "2e", 0, 0.5, 0.5], ["Mg", "1a", 0, 0, 0], ["Co", "1b", 0, 0, 0.5], ["Sn", "1c", 0.5, 0.5, 0]], "relaxed_in": "r²SCAN", "starting_structure": "a calculated one from the Alexandria database"}, "values": {"unscreened_plasma_energy_of_free_electrons_eV": 3.32, "least_unscreened_plasma_energy_over_polarisations_eV": 2.59, "polarisation_of_plasmon_and_onset": "across c", "lowest_plasmon_eV": 12.26, "interband_onset_eV": null, "reflectance_percent": {"450 nm": 46, "550 nm": 48, "633 nm": 46, "650 nm": 47}, "permittivity_at_633_nm": {"ε1": 0.37, "ε2": 14}, "dip_in_reflectance": {"wavelength_nm": 500, "reflectance_percent": 45}, "interband_ε2": {"0.5 eV": 47, "0.75 eV": 51, "1 eV": 51, "1.25 eV": 33, "1.5 eV": 17, "2 eV": 14, "3 eV": 15, "5 eV": 6.6}, "colour_CIELAB": {"L*": 74, "a*": 0, "b*": 1, "C*": 1}, "sunlight_absorbed_by_an_opaque_piece_percent": 43, "daylight_through_a_10_nm_film_percent": 31, "width_of_hyperbolic_range_eV": 0.0, "absorption_of_a_small_sphere_in_water_um2_per_um3": {"400 to 700 nm": 17, "700 to 1350 nm": 6.1}, "mean_interband_ε2_from_800_to_2500_nm": 41}, "ground_state": {"method": "r²SCAN", "program": "dft", "energy_above_hull_meV_per_atom": 134, "magnetic_order": "none"}, "notes_on_the_results": {"notes": ["The free electrons' plasma energy is 3.32 eV (3.6 across c and 2.6 along c). The plasmon is given for light polarised across c, where the crystal conducts best. That polarisation's ε₁ first rises through zero at 0.49 eV, but with an ε₂ of 68 that is too damped to count as a plasmon. The lowest zero that is sharp, or has little loss, is the plasmon at 12.26 eV.", "Up to 8 eV, the mean ε₂ of the transitions between bands has local peaks of 51 at 0.8 eV and 3.2 at 7.1 eV. For light polarised across c, the ε₂ of the transitions between bands is already over 1 at 0.3 eV, the lowest energy that is looked at, so no onset is given. A clear window, in which it stays under 1 just above the plasmon, is looked for only where the plasmon lies under 5 eV.", "At 633 nm, by axis, ε is −1.6 + 16i across c and 4.4 + 9.3i along c. Depending on the polarisation, it reflects 52% across c and 35% along c, a contrast of 17 points.", "The absorption of a small sphere of it in water has no strong, clear peak between 0.5 and 5 eV, but rises to 77 μm² per μm³ by 5 eV. The sphere's plasmon needs ε₁ near −3.5 and a small ε₂.", "From 1.73 eV to 2.42 eV, ε₁ is negative for one polarisation and positive for another, and that is the widest of several such stretches. But to count as hyperbolic it has to be larger in size than ε₂ in both, and no such range is 0.05 eV wide. Within that stretch it comes nearest at 1.84 eV, where ε is −3.3 + 15i across c and 2.0 + 9.4i along c."]}, "run_times": {"this_property": ["r²SCAN single point with independent-particle optics (5 atoms, 432 k-points, 101 bands, k·p interpolation between the k-points): 51 s on 4 vCPUs (AMD EPYC)."]}}